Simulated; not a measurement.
{"formula": "NbAlB", "space_group": "Cmcm", "property": "plasma frequency and Fermi velocity", "method": {"name": "r²SCAN", "program": "The DFT code and BoltzTraP2 26.3.1", "known_error": "In our tests on 28 metals, its plasma frequencies missed the measured ones by 13% in the median and were mostly too high, most of all in the magnets Fe and FeSn, at 1.7 and 2.6 times the measured."}, "notes": ["BoltzTraP2 interpolated the bands from 440 irreducible k-points. The sums over the Fermi surface are at 300 K, without spin–orbit coupling. The plasma frequency is Drude's, unscreened. All electrons are taken to have one mean free path λ, which isn't calculated. Correlations that make electrons heavier are left out."], "values": {"plasma_frequency_eV": 4.75, "rms_fermi_velocity_1e5_m_per_s": 5.35, "resistivity_times_mean_free_path_1e-16_ohm_m2": 12.6, "lowest_plasma_frequency_eV": 2.6, "highest_plasma_frequency_eV": 5.84, "resistivity_times_mean_free_path_along_best_axis_1e-16_ohm_m2": 9.19, "resistivity_times_mean_free_path_along_worst_axis_1e-16_ohm_m2": 46.6}, "structure": {"cell": {"a": 3.33, "b": 14.638, "c": 3.109}, "sites": [["Nb", "4c", 0, 0.0885, 0.25], ["Al", "4c", 0, 0.2992, 0.25], ["B", "4c", 0, 0.4697, 0.25]], "relaxed_in": "r²SCAN", "starting_structure": "a calculated one from the Alexandria database"}, "ground_state": {"method": "r²SCAN", "program": "dft", "energy_above_hull_meV_per_atom": 84, "magnetic_order": "none"}, "notes_on_the_results": {"notes": ["The plasma frequency is 5.84 eV along a, 5.18 along c and 2.60 along b, with a root mean square of 4.75. On their own k-mesh, these sums have 0.38 states per eV and atom at the Fermi level.", "The resistivity times λ is 9.19 × 10⁻¹⁶ Ω m² along a, 9.34 along c and 46.6 along b, with a harmonic mean of 12.6."]}, "run_times": {"this_property": ["r²SCAN single point with band energies, 2 runs (6 atoms, 576 k-points): 10 s (bands at 192 k-points) and 21 s (bands at 320 k-points) on 4 vCPUs.", "r²SCAN single point with band energies (6 atoms, 576 k-points, bands at 440 k-points): 11 s on 16 vCPUs (Intel Xeon).", "BoltzTraP2, band interpolation and Boltzmann transport, 2 runs (6 atoms, 3 bands): 6 s (192 irreducible k-points) and 6 s (440 irreducible k-points) on 4 vCPUs (Intel Xeon).", "Together these used 5.8 vCPU-minutes."]}}